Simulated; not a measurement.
{"formula": "Fe2TaSi", "space_group": "Cmcm", "property": "Bader charges", "method": {"name": "r²SCAN, with Bader's analysis of the density", "program": "our DFT code", "known_error": "In our tests on over 100 crystals, our DFT code's and VASP's mean charges of an element differed by 0.01 e in the median, and by about 0.3 e at most, in perchlorates, where our DFT code's match a calculation with all the electrons."}, "notes": ["A Bader charge is not an oxidation state: in a salt it's usually smaller, and in an alloy it also counts how the atoms share the space.", "Our own script averages the atoms' charges, and gives any maximum of the density on a bond between two like atoms of a non-metal or metalloid to those atoms.", "Electrons between the atoms, as in an electride, count as an atom's unless the density has a maximum there.", "The values leave out spin–orbit coupling.", "The remaining notes are on the crystal's structure and ground state.", "r²SCAN puts the magnetic metals Cr, Fe and Co too low in energy beside many of their compounds, so one that has been made can seem unstable, most of all where that element is among its competing phases.", "r²SCAN can give a metal moments that are too large, or that the real one lacks, and can choose the wrong order."], "structure": {"cell": {"a": 3.236, "b": 9.43, "c": 6.858}, "sites": [["Fe", "8f", 0, 0.1403, 0.0459], ["Ta", "4c", 0, 0.4543, 0.25], ["Si", "4c", 0, 0.7332, 0.25]], "relaxed_in": "r²SCAN", "starting_structure": "a calculated one from the Alexandria database"}, "values": {"mean_charges_e": {"Fe": -0.29, "Ta": 1.14, "Si": -0.56}, "mean_basin_volumes_Å3": {"Fe": 12.4, "Ta": 14.2, "Si": 13.2}}, "ground_state": {"method": "r²SCAN", "program": "our DFT code", "energy_above_hull_meV_per_atom": 84, "magnetic_order": "antiferromagnetic"}, "run_times": {"this_property": ["Our DFT code, r²SCAN single point with Bader charges (16 atoms, 440 k-points, spin-polarised): 55 s on 16 vCPUs (Intel Xeon)."]}}